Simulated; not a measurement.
{"formula": "TmPO4", "space_group": "I4_1/amd", "property": "the optical frequencies, with the atoms that move in each", "method": {"name": "lattice dynamics at Γ, starting from the crystal as relaxed in MS2", "program": "VASP 6.6.1", "run_in": "MS2", "as_run": ["VASP calculated the vibrations at Γ from displacements in MS2, for the relaxed crystal."], "in_general": "The harmonic frequencies at the zone centre of the primitive cell are calculated in the ground state's own method and magnetic order, for a metal or an insulator. They leave out the longitudinal shift, anharmonicity and the rest of the zone, so they can't show that a crystal is stable. Against 15 or more crystals' measurements, r²SCAN's and HSE06's highest frequency was typically 2 or 3% off, more if soft. Our DFT code gives the force constants, or VASP the forces on displaced atoms, from which our own scripts take them. The scripts impose the crystal's symmetry and the acoustic sum rule, and find the modes.", "caveats": ["Our PAW files hold the 4f electrons of Tm in the core, as those of a trivalent ion, so its 4f moments and levels are left out unless a method treats that shell by name."]}, "notes": ["VASP calculated the vibrations at Γ from displacements in MS2, for the relaxed crystal."], "values": {"lowest_optical_vibration_at_Γ_in_cm⁻¹": 116, "highest_vibration_at_Γ_without_the_longitudinal_shift_in_cm⁻¹": 1062}, "structure": {"origin_choice": 2, "cell": {"a": 6.797, "c": 5.927}, "sites": [["Tm", "4a", 0, 0.75, 0.125], ["P", "4b", 0, 0.25, 0.375], ["O", "16h", 0, 0.0735, 0.2122]], "relaxed_in": "MS2", "starting_structure": "a measured one from the Crystallography Open Database"}, "notes_on_the_results": {"notes": ["Optical vibrations at Γ in cm⁻¹, each with the element that has the largest share of its kinetic energy: 116 (100% O), 130 (×2, 82% Tm), 138 (96% Tm), 181 (×2, 79% O), 192 (×2, 48% O), 238 (100% O), 259 (55% O), 288 (×2, 73% O), 307 (68% O), 320 (100% O), 334 (×2, 97% O), 412 (100% O), 475 (100% O), 505 (×2, 72% O), 555 (100% O), 568 (×2, 79% O), 621 (65% O), 646 (70% O), 982 (100% O), 987 (×2, 59% O), 998 (100% O), 1019 (×2, 59% O), 1059 (55% O), 1062 (61% O). In a polar crystal these are the transverse frequencies.", "Each element's frequency in cm⁻¹, if one of its atoms moved in every primitive cell, all in step, with the other atoms held, as a root mean square over sites and directions: Tm 148, P 733 and O 594. The root mean square of all the frequencies at Γ, with the three acoustic ones as zero, is 573 cm⁻¹."]}, "run_times": {"this_calculation": ["VASP, MS2 forces in one displaced cell for Γ phonons, 8 runs (12 atoms, 4×4×4 k-mesh): 37 to 94 s each on 16 vCPUs, summing to 8.6 min."]}}